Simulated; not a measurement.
{"formula": "Mg2HfO4", "space_group": "C2/m", "property": "point defect", "of": {"defect": "Cl on O's site", "site": ["O", "4i", 0.4478, 0, 0.2057]}, "method": {"name": "r²SCAN supercell at one k-point, searched from several starting structures in PBEsol, corrected for its size, and set against HSE06's band edges", "program": "VASP 6.6.1, with our DFT code for the band edges and the permittivity, and pydefect 0.10.1 for the correction"}, "notes": ["Charges from +1 to −1 were calculated, in a supercell of 63 atoms whose images lie 9.8 Å apart. There, at one mean-value k-point, away from Γ, VASP relaxed twelve defect structures with PBEsol, and then, with r²SCAN, the best at each charge that the defect held. A relaxation stops, often at its first step in the second functional, once it is predicted to gain under 4 meV more in the first or 8 meV in the second, and that gain is counted. One that runs out of steps may have up to 50 meV left. The size correction (after Kumagai and Oba) uses a static permittivity of 5.6 to 19.1 by axis. Of two sites it is on the one that is lowest at a charge of +1, by 0.44 eV in PBEsol. Its other charges were started only there, and on another site its levels may differ.", "The remaining notes are on the crystal's structure and ground state.", "The gap in r²SCAN is typically 20 to 30% too narrow, by our tests."], "caution": "Some of these results are doubtful; see the notes after them.", "structure": {"cell": {"a": 10.979, "b": 3.302, "c": 5.133, "beta": 106.39}, "sites": [["Mg", "4i", 0.3538, 0, 0.4777], ["Hf", "2a", 0, 0, 0], ["O", "4i", 0.1628, 0, 0.3217], ["O", "4i", 0.4478, 0, 0.2057]], "relaxed_in": "r²SCAN", "starting_structure": "a calculated one from the Alexandria database"}, "values": {"host_band_gap_eV": 5.49, "stable_charges": [1, 0], "further_charges_may_be_stable": true, "transition_levels": [{"charges": "+1/0", "above_valence_band_eV": 4.68, "below_conduction_band_eV": 0.8, "kind": "electron localised at the defect"}], "formation_energy_with_fermi_level_at_valence_band_top_eV": {"+1": -3.17, "0": 1.51, "-1": 7.87}, "formation_energy_with_fermi_level_in_mid_gap_eV": -0.43, "growth_for_these_energies": {"favours_the_defect": "most", "chemical_potentials_from_elements_at_0_K_eV": {"Cl": -3.11, "O": -5.67}, "in_equilibrium_with": ["the phases into which the crystal would decompose, in its place", "solid HfO₂ from the Materials Project", "solid MgO from the Materials Project", "solid MgCl₂ from the Materials Project", "solid Hf₆O (structure by analogy)"]}, "unpaired_electrons": {"+1": 0, "0": 1}, "capture_of_a_carrier": {"charge_before": 0, "captures": "hole", "zero_phonon_line_eV": 4.69, "relaxation_energy_eV": 1.41, "mean_phonon_energy_meV": 60, "huang_rhys_factor": 23.4, "classical_barrier_to_nonradiative_capture_eV": 1.91, "emission_peak_if_radiative_eV": 3.28, "emission_width_at_300_K_eV": 0.76}}, "ground_state": {"method": "r²SCAN", "program": "our DFT code", "energy_above_hull_meV_per_atom": 90, "magnetic_order": "none"}, "notes_on_the_results": {"notes": ["Aligned by the mean electrostatic potential, HSE06's valence-band top lies 0.76 eV below r²SCAN's, and its conduction-band bottom 0.26 eV above r²SCAN's, whose gap is 4.46 eV with the supercell's settings. These values leave out spin–orbit coupling, which hardly changes the ground state's gap. Unless it is said below, a deep level stays put while those edges move, so its depth changes by that edge's shift.", "At the level (+1/0) the electron is localised on a single Hf (one with 1 Cl and 5 O neighbours). Its energy is taken from the orbital that it fills, in the distorted cell with that orbital empty, since r²SCAN would spread it out, and moves with the conduction-band bottom from r²SCAN to HSE06. It isn't known whether the defect can turn negative, since no starting structure put a second electron into the first one's distortion.", "At a charge of +1, it has 1 Mg at 2.29 Å and 2 Hf at 2.59 Å, where O had 2 Mg at 1.96 to 2.32 Å and 2 Hf at 2.12 Å (of which 1 Mg is now 3.20 Å away), and lies 0.8 Å off the site. At a charge of 0 the defect has the localised electron. 64% of its orbital is on one Hf, with 13% in all on two O nearby. The Hf's 5 bonds to O, of 1.98 to 2.11 Å, lengthen by between 0.00 and 0.19 Å, and its bond to Cl, of 2.59 Å, lengthens by 0.08 Å. The Hf moves 0.20 Å relative to those neighbours.", "These energies put the crystal 90 meV per atom above its competing phases of other formulas, so it is taken as level with them, which narrows the chemical potentials' range or fixes them.", "At a charge of 0 the defect can capture a hole from the valence-band top, which frees 4.69 eV. The atoms then move, by 3.8 amu^½ Å in mass-weighted distance, and give 1.41 eV to phonons, so the emission peaks at 3.28 eV. Of that relaxation, 0.45 eV is the correction for the cell's size, mostly for the ions' polarisation beyond it. The motion and its forces are only those within the cell. By the forces that set off that motion, the phonons' mean energy is 60 meV, and so the Huang–Rhys factor is 23. That makes the band 0.68 eV wide at half its height in the cold, and 0.76 eV at 300 K. The two states' parabolas cross 1.9 eV up, which is the classical barrier to capture without light. Any error in HSE06's gap passes into these energies. Stiff modes rule the phonons' mean energy, so the Huang–Rhys factor is a lower bound. The hole is taken from its band's edge, though by this method it first traps itself in this crystal, by 0.77 eV, which would lower the zero-phonon line by as much. In our tests in GaN, this method's emission peaks were 0.15 to 0.9 eV too low.", "At a charge of −1 the extra electrons spread widely from each of the search's usual starting structures that settled in PBEsol, whose conduction band lies too low. So four distorted starting structures were relaxed again at a k-point where that band lies 0.60 eV higher. The lowest structure that kept those electrons localised was relaxed in r²SCAN at the usual k-point, and kept them there too.", "By this method an electron also traps itself in the perfect crystal, by 0.19 eV, so no more than the rest of its depth binds it to the defect.", "Cl₂ and O₂ are taken as no richer than at 1000 K and 1 bar, and all else is at 0 K. With the Fermi level less than 3.17 eV above the valence-band top its energy is below zero, so it would form until it had pushed the Fermi level back. No growth is in equilibrium with so unstable a crystal. Its own atoms' chemical potentials are on average 0.09 eV higher than those that are used, and one element's may be many times that, which would shift the formation energies, but not the levels.", "Only the nearest neighbours are listed, so longer bonds may be left out. HSE06 often makes so wide a gap too narrow, by a few tenths of an eV or, in the widest, by over 2 eV, so levels may lie further from one edge or both than is given, and one just inside the true gap may be missed. The edges' error also passes into the formation energies of charged states, and of those with a shallow or localised carrier."], "on_the_method": {"known_error": "Twenty donors' levels were 0.15 eV from measured ones on average, but the seven deeper than 0.1 eV were 0.4 off and the worst 1.4; formation energies were 0.5 eV off for Schottky and Frenkel pairs, nearly all in halides, and a like calculation of neutral oxygen vacancies was 0.8 eV off."}}, "run_times": {"this_property": ["Our DFT code, r²SCAN single point (7 atoms, 120 k-points): 6 s on 4 vCPUs (AMD EPYC).", "Our DFT code, HSE06 single point with band energies (7 atoms, 72 k-points, bands at 1 k-point): 24 s on 16 vCPUs (AMD EPYC).", "Our DFT code, r²SCAN single point with band energies (7 atoms, 225 k-points, bands at 4 k-points): 8 s on 4 vCPUs (AMD EPYC).", "Our DFT code, r²SCAN DFPT Γ-point phonons, permittivity and Born charges with their ground state (7 atoms, 120 k-points, further k-points of its own for the field's response): 14 s on 16 vCPUs (AMD EPYC).", "pydefect, finite-size charge corrections, 15 runs: 2 to 4 s each on 4 vCPUs (AMD EPYC), summing to 46 s.", "Its runs, timed or not, include those on the perfect crystal, and any on an element, but not those behind its hull of competing phases."]}}